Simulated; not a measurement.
{"series": "Cu on Ga's site in GaN, at each charge, as a scatterer of heat", "what_changes": "the charge", "about": "These values are gathered from the members' own records, and the series may have further members that aren't given here. A pair of members is compared in the methods that have both. The methods disagree on it if two put it in opposite orders, each by more than any stated margin, and it's otherwise too close to tell if one is within that margin. Signs are counted likewise. A percentage is null where the mean size is within the margin. Agreement between methods doesn't show that they're right.", "quantities": [{"quantity": "the thermal resistivity that 1e20 defects per cm³ add at 300 K, in m K/kW", "methods_and_checks": ["Each value is from VASP's force constants in that method, our T-matrix for one defect, and phono3py's Boltzmann equation, with our own sum over the three lowest branches. HSE06 and PBEsol take part of their force constants from r²SCAN, so the three aren't independent. Scattering by free carriers is left out, and for dopants that give them the measured added resistivity is typically four times r²SCAN's. For other impurities r²SCAN's is typically off by a factor of 1.6, either way. Both missed our pass mark of 1.5. Defects nearly always lower the conductivity, so the tally of signs says little here."], "members": [{"member": "a charge of 0", "note": "It's rough in every method, for a reason that its own record gives.", "r²SCAN": 4.49, "HSE06": 5.23, "PBEsol": 9.36}, {"member": "a charge of −1", "r²SCAN": 9.72, "HSE06": 8.93, "PBEsol": 11.9}], "agreement": {"all methods": {"on_each_member's_sign": {"agree": 2, "disagree": 0}, "on_each_pair's_order": {"agree": 1, "disagree": 0}}, "HSE06 against r²SCAN": {"on_each_member's_sign": {"agree": 2, "disagree": 0}, "on_each_pair's_order": {"agree": 1, "disagree": 0}, "mean_difference": -0.025, "mean_absolute_difference_as_percent_of_the_mean_size": 10.8, "mean_absolute_difference_in_changes_between_members_as_percent_of_their_mean_size": 29.3}, "PBEsol against r²SCAN": {"on_each_member's_sign": {"agree": 2, "disagree": 0}, "on_each_pair's_order": {"agree": 1, "disagree": 0}, "mean_difference": 3.52, "mean_absolute_difference_as_percent_of_the_mean_size": 49.6, "mean_absolute_difference_in_changes_between_members_as_percent_of_their_mean_size": 51.4}}}, {"quantity": "the fall in the conductivity, as a mean over directions, at 300 K with 1e20 defects per cm³, in per cent", "methods_and_checks": ["Each value is from VASP's force constants in that method, our T-matrix for one defect, and phono3py's Boltzmann equation, with our own sum over the three lowest branches. HSE06 and PBEsol take part of their force constants from r²SCAN, so the three aren't independent. Scattering by free carriers is left out, and for dopants that give them the measured added resistivity is typically four times r²SCAN's. For other impurities r²SCAN's is typically off by a factor of 1.6, either way. Both missed our pass mark of 1.5. Defects nearly always lower the conductivity, so the tally of signs says little here."], "members": [{"member": "a charge of 0", "note": "It's rough in every method, for a reason that its own record gives.", "r²SCAN": 51.5, "HSE06": 55.1, "PBEsol": 67.4}, {"member": "a charge of −1", "r²SCAN": 69.7, "HSE06": 67.7, "PBEsol": 72.5}], "agreement": {"margin": 1.0, "all methods": {"on_each_member's_sign": {"agree": 2, "disagree": 0}, "on_each_pair's_order": {"agree": 1, "disagree": 0}}, "HSE06 against r²SCAN": {"on_each_member's_sign": {"agree": 2, "disagree": 0}, "on_each_pair's_order": {"agree": 1, "disagree": 0}, "mean_difference": 0.8, "mean_absolute_difference_as_percent_of_the_mean_size": 4.6, "mean_absolute_difference_in_changes_between_members_as_percent_of_their_mean_size": 30.8}, "PBEsol against r²SCAN": {"on_each_member's_sign": {"agree": 2, "disagree": 0}, "on_each_pair's_order": {"agree": 1, "disagree": 0}, "mean_difference": 9.35, "mean_absolute_difference_as_percent_of_the_mean_size": 15.4, "mean_absolute_difference_in_changes_between_members_as_percent_of_their_mean_size": 72.0}}}, {"quantity": "the guest's mean stiffness against being moved alone, as a change in per cent from that of the atom that it replaces", "methods_and_checks": ["Each value is from VASP's force constants in that method, our T-matrix for one defect, and phono3py's Boltzmann equation, with our own sum over the three lowest branches. HSE06 and PBEsol take part of their force constants from r²SCAN, so the three aren't independent. Scattering by free carriers is left out, and for dopants that give them the measured added resistivity is typically four times r²SCAN's. For other impurities r²SCAN's is typically off by a factor of 1.6, either way. Both missed our pass mark of 1.5."], "members": [{"member": "a charge of 0", "note": "It's rough in every method, for a reason that its own record gives.", "r²SCAN": -44.0, "HSE06": -46.0, "PBEsol": -46.0}, {"member": "a charge of −1", "r²SCAN": -55.0, "HSE06": -49.0, "PBEsol": -57.0}], "agreement": {"margin": 2.0, "all methods": {"on_each_member's_sign": {"agree": 2, "disagree": 0}, "on_each_pair's_order": {"agree": 1, "disagree": 0}}, "HSE06 against r²SCAN": {"on_each_member's_sign": {"agree": 2, "disagree": 0}, "on_each_pair's_order": {"agree": 1, "disagree": 0}, "mean_difference": 2.0, "mean_absolute_difference_as_percent_of_the_mean_size": 8.1, "mean_absolute_difference_in_changes_between_members_as_percent_of_their_mean_size": 72.7}, "PBEsol against r²SCAN": {"on_each_member's_sign": {"agree": 2, "disagree": 0}, "on_each_pair's_order": {"agree": 1, "disagree": 0}, "mean_difference": -2.0, "mean_absolute_difference_as_percent_of_the_mean_size": 4.0, "mean_absolute_difference_in_changes_between_members_as_percent_of_their_mean_size": 0.0}}}]}